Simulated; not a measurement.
{"material": "amorphous SiO₂/largely crystalline HfO₂ with an oxide layer of 50% Be and 50% Ce", "family": "dipole layers between amorphous silica and largely crystalline hafnia", "design": {"dopant": "Be", "codopant": "Ce", "share": 50}, "added_cations_1e14_per_cm2": {"Be": 3.63, "Ce": 3.63}, "method": "Learned potentials made this structure. NEP89 quenched the two films, and PET-MAD relaxed them, and then, with every mass set to 25 u, melted the middle of the stack at 5000 K, held it at 3200 K for 4.5 ps, cooled it to 1400 K in 9 ps and then to 100 K, and relaxed it. r²SCAN at 500 eV (PAW, Γ point, dipole correction) then relaxed it for up to 12 steps, towards 0.12 eV/Å. Atoms tagged 0 stayed where the potentials put them, and those tagged 2 moved as one body. The undoped stacks' and crystalline oxides' values were calculated beforehand in the DFT code, with the same PAW files. A threshold shift is the vacuum step of a blank, which is the same stack with a layer of HfO₂, less this stack's.", "check_against_measurements": "This method missed its check: for six elements, differences between mean shifts were 0.32 V off, where 0.25 was allowed and predicting no change gives 0.44. That supports a large change's direction, and not its size. The other quantities are unchecked. No measured shift was compared for Be. No measured shift was compared for Ce.", "limits": "There is no silicon channel, gate metal or fixed charge, and the layer was put at the interface by hand. The potentials have no explicit long-range electrostatics. PET-MAD's energies favour large dipoles more than r²SCAN's do, so it probably exaggerates differences between layers. The slab's free faces can set its gap. The melt's height is fixed by an assumed volume for each oxide, which the added thickness mostly repeats.", "note": "This is one small glass. Its step scatters from glass to glass by 0.6 to 1.2 V, depending on the layer, so only the mean of many is a prediction. A state's shares are as the DFT code divides it among the atoms, and another division would give other shares.", "zero_of_the_shifts": "The blank only adds HfO₂ to HfO₂, which should shift nothing, yet its vacuum step lies 0.26 ± 0.05 V from that of the stack with no layer, for an unknown cause. So the zero of these shifts is unsure by about that much, and those from the blank were mostly more negative than the measured ones.", "threshold_shift_of_all_cells_V": {"mean": -0.338, "standard_error": 0.061, "cells": 125, "mean_from_the_stack_with_no_layer": -0.088}, "r2SCAN": {"vacuum_step_hafnia_less_silica_eV": -0.834, "slab_gap_eV": 0.97, "highest_filled_state_shares": {"Si": 0.0, "O": 0.94, "Hf": 0.05, "Be": 0.0, "Ce": 0.0}, "lowest_empty_state_shares": {"Si": 0.0, "O": 0.03, "Hf": 0.0, "Be": 0.0, "Ce": 0.96}, "threshold_shift_V": -1.141, "largest_force_left_eV_per_angstrom": 0.114, "dopants": {"Be": {"effective_coordination_number": 3.42, "oxygen_bond_angstrom": 1.607, "share_of_its_oxygens_on_Si": 0.64, "share_of_its_oxygens_on_Hf": 0.43}, "Ce": {"effective_coordination_number": 4.58, "oxygen_bond_angstrom": 2.231, "share_of_its_oxygens_on_Si": 0.53, "share_of_its_oxygens_on_Hf": 0.47}}, "Si_O_Si_bridges": 39, "oxygens_on_one_Si": 18, "O_O_bonds": 0}, "structure_from_the_learned_potentials": {"cell_angstrom": [10.5, 10.5, 29.0], "elements": "Si Si O O O Si O Si Si O O Si O O Si O O O O O O Si O O Si Si Si Si O O O Si O O O O Si O Si O O O O O Si O O O Si O O Si O Si O O Si O O O Si O Si O O O O O Si O Si O O O O Hf O Hf O Hf O O Hf O Hf Hf O O Hf O O O Hf O Hf O Hf O O O Hf O Hf O Hf Hf O Hf O O O O O O O O O O O O Hf O O O O Hf Hf O O Hf O O O Hf Hf Hf O Hf O O Hf O O O O O O O Be O O Ce Ce Ce O O Be O Be O O O Ce Be", "tags": "01101100010001111011011010111101100111011111110010010011101000001100010021211111222212222112121221111122111221211121212122121212122221222111221111111111111111111111", "positions_angstrom": [[5.265, 9.789, 6.469], [7.542, 5.757, 9.49], [10.096, 8.417, 12.506], [4.364, 3.748, 6.873], [8.585, 5.258, 10.664], [1.971, 7.784, 15.301], [2.082, 4.79, 7.524], [4.171, 7.804, 8.482], [0.012, 1.104, 7.196], [6.07, 8.826, 11.624], [4.382, 6.175, 8.201], [0.307, 8.926, 6.204], [2.952, 1.602, 7.679], [7.435, 10.239, 15.418], [0.167, 7.976, 11.034], [3.388, 7.026, 15.485], [2.564, 5.034, 11.991], [5.263, 8.869, 7.846], [9.86, 10.204, 14.465], [0.868, 5.712, 17.475], [6.665, 4.502, 8.994], [5.388, 7.544, 11.008], [1.799, 2.935, 9.41], [0.81, 10.486, 6.307], [6.853, 2.088, 12.65], [8.231, 9.89, 6.441], [0.381, 9.557, 13.459], [4.178, 4.916, 12.093], [0.434, 6.387, 10.841], [1.14, 0.142, 12.451], [0.596, 0.721, 8.694], [1.932, 10.403, 16.813], [0.616, 0.122, 17.808], [3.448, 6.298, 5.833], [4.139, 8.991, 5.543], [5.655, 1.016, 12.825], [2.334, 10.062, 11.451], [6.844, 2.634, 11.071], [2.056, 1.378, 9.012], [1.598, 8.721, 10.84], [9.466, 8.314, 9.986], [1.275, 3.613, 14.036], [6.558, 6.813, 10.175], [1.713, 8.802, 14.06], [10.19, 4.992, 10.541], [2.593, 2.417, 12.22], [1.498, 8.148, 5.413], [10.365, 4.466, 9.0], [5.862, 9.812, 15.282], [6.758, 9.815, 5.782], [2.825, 8.132, 7.624], [5.91, 3.378, 9.953], [8.307, 6.558, 8.293], [2.994, 7.885, 6.016], [4.129, 7.941, 10.068], [2.716, 0.479, 10.154], [1.694, 3.736, 12.469], [8.932, 0.849, 6.832], [10.106, 4.146, 15.914], [9.318, 9.075, 5.515], [3.603, 5.219, 7.094], [0.397, 2.699, 7.085], [4.455, 2.186, 7.48], [5.073, 0.924, 6.643], [4.756, 4.178, 10.765], [0.198, 3.926, 11.701], [5.297, 2.321, 8.879], [10.45, 8.149, 7.622], [1.056, 3.74, 8.194], [4.908, 6.416, 12.126], [9.045, 8.014, 8.452], [8.076, 9.159, 7.874], [2.088, 5.742, 23.527], [1.666, 7.124, 19.531], [9.083, 5.742, 23.524], [7.92, 8.916, 17.104], [5.722, 8.935, 13.937], [5.189, 3.714, 18.141], [4.758, 0.466, 15.318], [7.07, 1.209, 19.452], [9.076, 2.932, 23.583], [2.082, 0.491, 23.533], [0.334, 1.783, 23.161], [0.338, 0.53, 21.578], [0.418, 1.166, 19.537], [9.09, 9.621, 22.064], [9.088, 0.493, 23.535], [0.333, 3.256, 21.775], [3.835, 7.032, 23.16], [5.942, 5.848, 14.827], [5.138, 1.984, 19.337], [5.585, 8.181, 23.587], [4.955, 6.749, 16.7], [5.581, 0.491, 23.52], [9.685, 6.218, 16.079], [7.343, 0.524, 21.577], [2.086, 4.369, 22.056], [9.005, 1.858, 19.246], [9.504, 6.936, 19.553], [3.315, 0.087, 17.614], [9.014, 3.07, 17.464], [9.496, 9.788, 19.917], [9.08, 4.367, 22.058], [7.321, 5.778, 21.577], [0.269, 5.305, 19.38], [3.628, 0.563, 19.47], [9.755, 8.129, 17.279], [5.578, 4.371, 22.06], [2.088, 2.934, 23.584], [2.132, 4.632, 19.973], [2.085, 8.184, 23.586], [6.889, 3.461, 13.623], [2.236, 1.905, 19.666], [8.829, 5.55, 14.142], [7.34, 8.502, 21.775], [5.591, 4.804, 19.887], [5.58, 5.739, 23.538], [7.115, 7.815, 18.671], [3.823, 0.522, 21.572], [8.742, 5.175, 17.666], [5.586, 9.613, 22.056], [5.578, 2.932, 23.584], [1.905, 9.795, 19.956], [3.836, 8.498, 21.767], [7.039, 2.877, 18.013], [3.83, 1.782, 23.153], [3.4, 6.235, 19.588], [3.832, 3.246, 21.759], [8.98, 4.467, 20.011], [7.334, 7.031, 23.162], [0.338, 8.502, 21.765], [0.34, 5.779, 21.572], [7.328, 3.252, 21.765], [0.244, 8.527, 19.044], [0.338, 7.035, 23.155], [2.087, 9.62, 22.058], [3.839, 5.775, 21.576], [7.573, 5.853, 19.245], [5.531, 9.836, 19.898], [4.573, 7.605, 18.626], [7.331, 1.785, 23.156], [9.09, 8.182, 23.587], [0.416, 3.18, 18.248], [0.831, 6.669, 15.103], [4.464, 4.1, 13.462], [6.234, 5.416, 17.529], [1.81, 8.778, 16.594], [8.29, 1.487, 13.174], [5.79, 4.431, 14.146], [5.799, 8.656, 16.484], [3.676, 5.345, 17.782], [3.423, 1.454, 13.979], [1.931, 4.062, 16.597], [7.237, 7.122, 13.698], [1.942, 0.899, 15.526], [8.881, 2.002, 15.697], [5.744, 8.537, 19.055], [7.373, 0.04, 18.016], [5.297, 9.839, 12.572], [8.083, 7.505, 15.555], [3.827, 3.13, 16.651], [3.659, 10.023, 12.38], [9.355, 3.409, 14.036], [8.612, 0.631, 14.723]]}, "structure_after_r2SCAN": {"cell_angstrom": [10.5, 10.5, 29.0], "elements": "Si Si O O O Si O Si Si O O Si O O Si O O O O O O Si O O Si Si Si Si O O O Si O O O O Si O Si O O O O O Si O O O Si O O Si O Si O O Si O O O Si O Si O O O O O Si O Si O O O O Hf O Hf O Hf O O Hf O Hf Hf O O Hf O O O Hf O Hf O Hf O O O Hf O Hf O Hf Hf O Hf O O O O O O O O O O O O Hf O O O O Hf Hf O O Hf O O O Hf Hf Hf O Hf O O Hf O O O O O O O Be O O Ce Ce Ce O O Be O Be O O O Ce Be", "tags": "01101100010001111011011010111101100111011111110010010011101000001100010021211111222212222112121221111122111221211121212122121212122221222111221111111111111111111111", "positions_angstrom": [[5.265, 9.789, 6.469], [7.514, 5.778, 9.478], [10.054, 8.51, 12.464], [4.364, 3.748, 6.873], [8.551, 5.283, 10.65], [1.835, 7.959, 15.22], [2.082, 4.79, 7.524], [4.171, 7.804, 8.482], [0.012, 1.104, 7.196], [6.012, 8.838, 11.659], [4.382, 6.175, 8.201], [0.307, 8.926, 6.204], [2.952, 1.602, 7.679], [7.348, 10.419, 15.322], [0.139, 8.026, 11.019], [3.255, 7.214, 15.389], [2.512, 5.122, 11.929], [5.263, 8.869, 7.846], [9.781, 10.353, 14.38], [0.702, 5.979, 17.374], [6.665, 4.502, 8.994], [5.362, 7.569, 10.986], [1.796, 2.933, 9.407], [0.81, 10.486, 6.307], [6.786, 2.169, 12.628], [8.231, 9.89, 6.441], [0.298, 9.698, 13.376], [4.119, 4.95, 12.038], [0.395, 6.436, 10.814], [1.054, 0.238, 12.325], [0.596, 0.721, 8.694], [1.762, 10.575, 16.715], [0.443, 0.342, 17.679], [3.448, 6.298, 5.833], [4.139, 8.991, 5.543], [5.608, 1.079, 12.768], [2.284, 10.102, 11.42], [6.821, 2.708, 11.061], [2.056, 1.378, 9.012], [1.58, 8.746, 10.815], [9.431, 8.349, 9.98], [1.226, 3.81, 14.046], [6.535, 6.859, 10.143], [1.65, 8.986, 13.978], [10.153, 5.042, 10.51], [2.459, 2.518, 12.2], [1.498, 8.148, 5.413], [10.365, 4.466, 9.0], [5.767, 10.024, 15.247], [6.758, 9.815, 5.782], [2.825, 8.132, 7.624], [5.878, 3.405, 9.935], [8.307, 6.558, 8.293], [2.994, 7.885, 6.016], [4.1, 7.963, 10.063], [2.741, 0.486, 10.133], [1.619, 3.865, 12.473], [8.932, 0.849, 6.832], [9.922, 4.4, 15.809], [9.318, 9.075, 5.515], [3.603, 5.219, 7.094], [0.397, 2.699, 7.085], [4.455, 2.186, 7.48], [5.073, 0.924, 6.643], [4.696, 4.196, 10.721], [0.131, 4.008, 11.705], [5.297, 2.321, 8.879], [10.45, 8.149, 7.622], [1.056, 3.74, 8.194], [4.9, 6.424, 12.093], [9.045, 8.014, 8.452], [8.076, 9.159, 7.874], [1.878, 6.008, 23.415], [1.49, 7.371, 19.443], [8.874, 6.008, 23.411], [7.783, 9.152, 17.08], [5.56, 9.091, 13.946], [5.024, 3.956, 18.054], [4.707, 0.721, 15.297], [6.884, 1.453, 19.346], [8.867, 3.198, 23.471], [1.872, 0.757, 23.421], [0.125, 2.049, 23.049], [0.129, 0.796, 21.465], [0.235, 1.392, 19.425], [8.88, 9.886, 21.951], [8.878, 0.759, 23.422], [0.124, 3.522, 21.662], [3.626, 7.297, 23.047], [5.789, 5.938, 14.777], [4.953, 2.245, 19.237], [5.375, 8.447, 23.474], [4.795, 6.988, 16.656], [5.371, 0.757, 23.407], [9.525, 6.477, 16.008], [7.133, 0.79, 21.464], [1.876, 4.635, 21.943], [8.825, 2.1, 19.115], [9.308, 7.186, 19.452], [3.138, 0.281, 17.517], [8.831, 3.327, 17.386], [9.3, 10.039, 19.776], [8.871, 4.633, 21.945], [7.112, 6.044, 21.465], [0.072, 5.557, 19.286], [3.446, 0.823, 19.358], [9.613, 8.348, 17.18], [5.369, 4.637, 21.947], [1.878, 3.199, 23.472], [1.94, 4.881, 19.846], [1.876, 8.45, 23.473], [6.779, 3.546, 13.599], [2.045, 2.156, 19.502], [8.64, 5.775, 14.034], [7.13, 8.768, 21.662], [5.367, 5.063, 19.786], [5.371, 6.005, 23.425], [6.927, 8.077, 18.612], [3.614, 0.788, 21.46], [8.586, 5.426, 17.575], [5.376, 9.879, 21.944], [5.368, 3.198, 23.472], [1.693, 10.069, 19.844], [3.627, 8.764, 21.654], [6.859, 3.13, 17.898], [3.621, 2.048, 23.041], [3.218, 6.468, 19.492], [3.623, 3.512, 21.646], [8.778, 4.708, 19.894], [7.125, 7.297, 23.049], [0.129, 8.768, 21.652], [0.13, 6.045, 21.46], [7.118, 3.518, 21.652], [0.077, 8.759, 18.973], [0.128, 7.301, 23.043], [1.877, 9.885, 21.945], [3.63, 6.041, 21.463], [7.391, 6.117, 19.167], [5.33, 10.095, 19.781], [4.382, 7.85, 18.538], [7.121, 2.051, 23.043], [8.881, 8.447, 23.474], [0.237, 3.458, 18.134], [0.665, 6.879, 14.986], [4.363, 4.144, 13.418], [6.08, 5.669, 17.459], [1.649, 8.948, 16.512], [8.239, 1.617, 13.136], [5.672, 4.512, 14.119], [5.654, 8.91, 16.469], [3.512, 5.583, 17.67], [3.327, 1.537, 13.91], [1.762, 4.3, 16.533], [7.042, 7.254, 13.679], [1.808, 1.032, 15.397], [8.787, 2.196, 15.626], [5.544, 8.808, 18.93], [7.161, 0.302, 17.898], [5.214, 9.917, 12.552], [7.859, 7.688, 15.544], [3.626, 3.34, 16.59], [3.593, 10.095, 12.369], [9.24, 3.6, 13.98], [8.546, 0.802, 14.639]]}, "run_times": ["melt and quench of 2 cells with the learned potential PET-MAD, 64 runs (164 atoms): 2,115 to 5,025 s each on 4 vCPUs (AMD EPYC, Intel Xeon).", "r²SCAN relaxation, 128 runs (164 atoms): 393 to 2,494 s each on 16 vCPUs (AMD EPYC, Intel Xeon).", "HSE06 single point, 4 runs (164 atoms): 397 to 763 s each on 16 vCPUs (AMD EPYC)."]}